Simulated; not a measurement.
{"formula": "Ta3SnB2", "space_group": "P6_3/mmc", "property": "plasma frequency and Fermi velocity", "method": {"name": "r²SCAN", "program": "The DFT code and BoltzTraP2 26.3.1", "known_error": "In our tests on 28 metals, its plasma frequencies missed the measured ones by 13% in the median and were mostly too high, most of all in the magnets Fe and FeSn, at 1.7 and 2.6 times the measured."}, "notes": ["BoltzTraP2 interpolated the bands from 616 irreducible k-points. The sums over the Fermi surface are at 300 K, without spin–orbit coupling. The plasma frequency is Drude's, unscreened. All electrons are taken to have one mean free path λ, which isn't calculated. Correlations that make electrons heavier are left out.", "The remaining notes are on the crystal's structure and ground state.", "r²SCAN puts grey tin, the reference for Sn, about 0.1 eV per atom too far below white tin, the metal (against the real difference in Mehl et al., arXiv:2010.07168). So a metal's formation energy can be about 0.1 eV too high for each Sn atom, as our fit to measured intermetallics also finds, with a wide scatter. That changes its energy above the hull only where elemental Sn is a competing phase."], "values": {"plasma_frequency_eV": 4.36, "rms_fermi_velocity_1e5_m_per_s": 6.17, "resistivity_times_mean_free_path_1e-16_ohm_m2": 18.5, "lowest_plasma_frequency_eV": 3.39, "highest_plasma_frequency_eV": 4.77, "resistivity_times_mean_free_path_along_best_axis_1e-16_ohm_m2": 15.6, "resistivity_times_mean_free_path_along_worst_axis_1e-16_ohm_m2": 30.0}, "structure": {"cell": {"a": 3.276, "c": 19.1}, "sites": [["Ta", "2a", 0, 0, 0], ["Ta", "4f", "1/3", "2/3", 0.1309], ["Sn", "2b", 0, 0, 0.25], ["B", "4f", "1/3", "2/3", 0.5697]], "relaxed_in": "r²SCAN", "starting_structure": "a calculated one from the Open Quantum Materials Database"}, "ground_state": {"method": "r²SCAN", "program": "dft", "energy_above_hull_meV_per_atom": 79, "magnetic_order": "none"}, "notes_on_the_results": {"notes": ["The plasma frequency is 4.77 eV in the ab plane and 3.39 along c, with a root mean square of 4.36. On their own k-mesh, these sums have 0.28 states per eV and atom at the Fermi level.", "The resistivity times λ is 15.6 × 10⁻¹⁶ Ω m² in the ab plane and 30.0 along c, with a harmonic mean of 18.5."]}, "run_times": {"this_property": ["r²SCAN single point with band energies (12 atoms, 288 k-points, bands at 48 k-points): 13 s on 4 vCPUs (AMD EPYC).", "r²SCAN single point with band energies, 6 runs (12 atoms, 288 k-points): from 8 s (bands at 132 k-points) to 17 s (bands at 320 k-points) on 16 vCPUs (AMD EPYC), summing to 80 s.", "BoltzTraP2, band interpolation and Boltzmann transport, 4 runs (12 atoms): from 8 s (7 bands, 48 irreducible k-points) to 11 s (8 bands, 616 irreducible k-points) on 4 vCPUs (AMD EPYC), summing to 40 s.", "Together these used 25 vCPU-minutes."]}}